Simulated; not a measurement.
{"formula": "CsTlHfF6", "space_group": "P312", "property": "electric field gradients and quadrupole couplings", "method": {"name": "r²SCAN", "program": "dft", "known_error": "In our tests on 74 crystals, 83 quadrupole couplings of various elements lay typically 10% from the measured ones, and within 25% four times in five, though small ones can be far off."}, "notes": ["The gradients are for atoms at rest. Vzz is the tensor's principal value of largest size. A coupling is the size of eQVzz/h, for the isotope's tabulated quadrupole moment Q (Stone, IAEA, INDC(NDS)-0833, 2021).", "Spin–orbit coupling is left out, which can move the gradients at and beside Tl and Hf. In our tests it moved some heavy elements' by next to nothing, and Bi's in Bi₂Se₃ by over half.", "We haven't compared a gradient at Tl with measurement, so the known error doesn't cover it.", "The remaining notes are on the crystal's structure and ground state.", "The gap of a halide in r²SCAN is typically 25 to 35% too narrow, by our tests.", "With spin–orbit coupling a gap in r²SCAN is usually too narrow, so it needn't be nearer the real one than the gap without."], "values": {"sites": {"Cs": {"Vzz_1e21_V_per_m2": 2.35, "asymmetry": 0.0, "Vzz_axis": "along c", "isotope": "133Cs", "quadrupole_coupling_size_MHz": 0.195, "highest_NQR_line_MHz": 0.042}, "Tl": {"Vzz_1e21_V_per_m2": 9.0, "asymmetry": 0.0}, "Hf": {"Vzz_1e21_V_per_m2": 6.66, "asymmetry": 0.0, "isotope": "177Hf", "quadrupole_coupling_size_MHz": 543, "highest_NQR_line_MHz": 116}, "F": {"Vzz_1e21_V_per_m2": 2.6, "asymmetry": 0.49}}}, "structure": {"cell": {"a": 6.631, "c": 5.589}, "sites": [["Cs", "1a", 0, 0, 0], ["Tl", "1d", "1/3", "2/3", 0.5], ["Hf", "1f", "2/3", "1/3", 0.5], ["F", "6l", 0.4174, 0.0812, 0.7015]], "relaxed_in": "r²SCAN", "starting_structure": "a calculated one from the Alexandria database"}, "ground_state": {"method": "r²SCAN", "program": "dft", "energy_above_hull_meV_per_atom": 47, "magnetic_order": "none"}, "run_times": {"this_property": ["r²SCAN single point with electric field gradients (9 atoms, 252 k-points): 21 s on 4 vCPUs (Intel Xeon)."]}}